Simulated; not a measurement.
{"formula": "Ca9B2C4Cl8", "space_group": "Cmcm", "property": "electric field gradients and quadrupole couplings", "method": {"name": "r²SCAN", "program": "dft", "known_error": "In our tests on 74 crystals, 83 quadrupole couplings of various elements lay typically 10% from the measured ones, and within 25% four times in five, though small ones can be far off."}, "notes": ["The gradients are for atoms at rest. Vzz is the tensor's principal value of largest size. A coupling is the size of eQVzz/h, for the isotope's tabulated quadrupole moment Q (Stone, IAEA, INDC(NDS)-0833, 2021). A site's number counts its element's sites in the structure's order.", "The remaining notes are on the crystal's structure and ground state.", "The gap in r²SCAN is typically 20 to 30% too narrow, by our tests."], "caution": "Some of these results are doubtful; see the notes after them.", "structure": {"cell": {"a": 11.607, "b": 13.424, "c": 12.1}, "sites": [["Ca", "4c", 0, 0.1204, 0.25], ["Ca", "8f", 0, 0.3418, 0.0919], ["Ca", "8g", 0.1859, 0.6209, 0.25], ["Ca", "16h", 0.1806, 0.1512, 0.5503], ["B", "8g", 0.1664, 0.252, 0.25], ["C", "16h", 0.1699, 0.2334, 0.1321], ["Cl", "4a", 0, 0, 0], ["Cl", "4c", 0, 0.4883, 0.25], ["Cl", "8e", 0.3403, 0, 0], ["Cl", "8f", 0, 0.2759, 0.6204], ["Cl", "8g", 0.1615, 0.9627, 0.25]], "relaxed_in": "r²SCAN", "starting_structure": "a measured one from the Crystallography Open Database"}, "values": {"sites": {"Ca1": {"Vzz_1e21_V_per_m2": -1.85, "asymmetry": 0.91, "isotope": "43Ca", "quadrupole_coupling_size_MHz": 1.82, "highest_NQR_line_MHz": 0.356}, "Ca2": {"Vzz_1e21_V_per_m2": -2.62, "asymmetry": 0.92, "isotope": "43Ca", "quadrupole_coupling_size_MHz": 2.58, "highest_NQR_line_MHz": 0.503}, "Ca3": {"Vzz_1e21_V_per_m2": -4.02, "asymmetry": 0.1, "isotope": "43Ca", "quadrupole_coupling_size_MHz": 3.96, "highest_NQR_line_MHz": 0.848}, "Ca4": {"Vzz_1e21_V_per_m2": 3.43, "asymmetry": 0.7, "isotope": "43Ca", "quadrupole_coupling_size_MHz": 3.39, "highest_NQR_line_MHz": 0.688}, "B": {"Vzz_1e21_V_per_m2": -3.29, "asymmetry": 0.07, "isotope": "11B", "quadrupole_coupling_size_MHz": 3.23, "highest_NQR_line_MHz": 1.62}, "C": {"Vzz_1e21_V_per_m2": -2.28, "asymmetry": 0.15}, "Cl1": {"Vzz_1e21_V_per_m2": -3.39, "asymmetry": 0.3, "Vzz_axis": "along c", "isotope": "35Cl", "quadrupole_coupling_size_MHz": 6.69, "highest_NQR_line_MHz": 3.4}, "Cl2": {"Vzz_1e21_V_per_m2": -2.42, "asymmetry": 0.81, "Vzz_axis": "along c", "isotope": "35Cl", "quadrupole_coupling_size_MHz": 4.78, "highest_NQR_line_MHz": 2.64}, "Cl3": {"Vzz_1e21_V_per_m2": 2.09, "asymmetry": 0.8, "Vzz_axis": "along b", "isotope": "35Cl", "quadrupole_coupling_size_MHz": 4.12, "highest_NQR_line_MHz": 2.27}, "Cl4": {"Vzz_1e21_V_per_m2": -3.14, "asymmetry": 0.34, "Vzz_axis": "towards a neighbouring Ca", "isotope": "35Cl", "quadrupole_coupling_size_MHz": 6.2, "highest_NQR_line_MHz": 3.16}, "Cl5": {"Vzz_1e21_V_per_m2": 1.85, "asymmetry": 0.7, "Vzz_axis": "at 25° to its shortest bond (to Ca)", "isotope": "35Cl", "quadrupole_coupling_size_MHz": 3.66, "highest_NQR_line_MHz": 1.97}}}, "ground_state": {"method": "r²SCAN", "program": "dft", "energy_above_hull_meV_per_atom": 0, "magnetic_order": "none"}, "notes_on_the_results": {"notes": ["By Löwdin's projections, Cl1's p orbital along the axis of Vzz holds 1.88 electrons, and the two across it 1.84 each on average; Cl2's p orbital along the axis of Vzz holds 1.86 electrons, and the two across it 1.83 each on average; Cl4's p orbital along the axis of Vzz holds 1.85 electrons, and the two across it 1.83 each on average. These counts move charge from anions to cations, so they compare only between sites with like neighbours, and to about 0.03 electron. In our tests an imbalance of under 0.2 electron followed the gradient poorly.", "Where the asymmetry is near 1, Vzz's sign and axis say little."]}, "run_times": {"this_property": ["r²SCAN single point with electric field gradients (46 atoms, 48 k-points): 22 s on 16 vCPUs (AMD EPYC).", "r²SCAN single point (46 atoms, 48 k-points): 35 s on 16 vCPUs (AMD EPYC).", "Together these used 15 vCPU-minutes."]}}